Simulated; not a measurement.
{"formula": "TmAu", "space_group": "Pm-3m", "property": "relaxed structure and ground state", "method": {"name": "PBEsol", "program": "our DFT code", "in_general": "The crystal is relaxed with density functional theory in our DFT code, a plane-wave PAW code, using PBEsol, a GGA functional, with spin. DFT starts from a learned potential's guess (PET-MAD or PET-OMat) where that lies near the starting structure, and from the starting structure too where the guess goes far. A few collinear magnetic orders are tried wherever a moment survives, and the relaxation keeps the starting symmetry unless such an order lowers it. All this is at 0 K, for perfectly ordered crystals, without zero-point energy, spin–orbit coupling, a Hubbard U or long-range dispersion forces.", "caveats": ["Holding 4f in the core can leave false steps in formation energy against La and Lu, which keep it in the valence. We haven't measured them in PBEsol. A frozen 4f shell overstates the lanthanides' contraction. In our r²SCAN tests against measured cells, insulators' volumes were typically 2% too large with Pr or Nd and 1 to 2% too small with Dy to Tm, against 0.5% too large with Y, La or Lu.", "Our PAW files hold the 4f electrons of Tm in the core, as those of a trivalent ion, so its 4f moments and levels are left out unless a method treats that shell by name."]}, "notes": ["Tm is calculated as trivalent, with its 4f electrons held in the core, so their moment and levels are left out. Its PAW file is pslibrary's, regenerated by Quantum ESPRESSO 7.5's atomic code with an added f projector that was set by agreement with VASP.", "Holding 4f in the core can leave false steps in formation energy against La and Lu, which keep it in the valence. We haven't measured them in PBEsol. A frozen 4f shell overstates the lanthanides' contraction. In our r²SCAN tests against measured cells, insulators' volumes were typically 2% too large with Pr or Nd and 1 to 2% too small with Dy to Tm, against 0.5% too large with Y, La or Lu."], "values": {"volume_Å3_per_atom": 21.34, "density_g_per_cm3": 14.24, "formation_energy_eV_per_atom": -0.907, "band_gap_eV": 0.0, "magnetic_order_without_4f_moments": "none"}, "structure": {"cell": {"a": 3.495}, "sites": [["Tm", "1a", 0, 0, 0], ["Au", "1b", 0.5, 0.5, 0.5]], "relaxed_in": "PBEsol", "starting_structure": "a measured one from the Crystallography Open Database", "before_relaxation": {"space_group": "Pm-3m", "cell": {"a": 3.52}, "sites": [["Tm", "1a", 0, 0, 0], ["Au", "1b", 0.5, 0.5, 0.5]]}}, "measured": ["Measured at an unlisted temperature: a = 3.520 Å (McMasters et al., Journal of the Less Common Metals, 1971; COD 1510316). The relaxed volume is 2.1% smaller."], "notes_on_the_results": {"notes": ["Relaxed TmAu: space group Pm-3m, 2 atoms in the primitive cell, 21.34 Å³ per atom, 14.24 g/cm³", "Neighbours: Tm has 8 Au at 3.03 Å and 6 Tm at 3.49 Å. Au has 8 Tm at 3.03 Å and 6 Au at 3.49 Å.", "Formation energy: −0.907 eV per atom, from hcp Tm (space group P6_3/mmc) and fcc Au (space group Fm-3m).", "Magnetism: no moments. No lower state came from starting with parallel spins. Tm's 4f moment is left out, since its 4f electrons are held in the core.", "Band gap (PBEsol): none, so it is a metal. The density of states at the Fermi level, averaged over about 0.1 eV, is 0.47 per eV per atom."]}, "run_times": {"this_calculation": ["Our DFT code, PBEsol single point, 4 runs (2 atoms): from 2 s (256 k-points, spin-polarised) to 4 s (1,372 k-points, spin-polarised, light settings) on 4 vCPUs (Intel Xeon), summing to 11 s.", "Our DFT code, PBEsol relaxation, 2 runs (2 atoms): 12 s (2,048 k-points, 7 steps) and 14 s (5,324 k-points, 4 steps) on 4 vCPUs (Intel Xeon).", "Our DFT code, PBEsol single point with band energies (2 atoms, 11×11×11 k-mesh, bands at 176 k-points): 3 s on 4 vCPUs (Intel Xeon).", "Together these used 2.7 vCPU-minutes."]}}